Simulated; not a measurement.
{"film": "amorphous In–Zn oxide (In:Zn = 5:1)", "defect": "none", "method": "Plane-wave PAW DFT in VASP 6.6.1, with the potentials In_d, Ga_d_GW, Zn, O and H, at 450 eV, in a periodic amorphous cell of about 72 metal atoms, made self-consistent at the one k-point (¼, ¼, ¼). Each run begins with a rough one in PBEsol, which in a charged cell gives a BRMIX warning, as it starts from neutral atoms. Every run is a single point at a structure that r²SCAN relaxed in our DFT code, in a cell that a learned potential had quenched. r²SCAN and LAK are meta-GGAs, and HSE06 is a screened hybrid. A shift is a core electron's binding energy, as XPS sees it, less its element's mean in the perfect cell. An initial-state shift has no hole, and is that of the depth of r²SCAN's 1s level, for the metals too. A shift with the hole comes from the cost in total energy of taking an electron from one atom's O 1s, In 3d, Ga 2p or Zn 2p shell and out of the cell, while the valence electrons relax, without spin, and the atoms and the other core electrons are held. That cost less the 1s level's depth is set against its mean over eight O, or two atoms of that metal, drawn at random from the perfect cell, and the difference is added to the initial-state shift. So a cell's drawn atoms of one element have the same mean shift in every method, and the methods' agreement on the metals is partly by construction. The crystals were relaxed in r²SCAN in VASP, and then run likewise. In, Ga and Zn count as bonded to O within 2.65, 2.35 and 2.5 Å, and to H within 2.45, 2.2 and 2.25, and H to O within 1.3.", "film's_making": "The film is modelled by 7 cubic, periodic and stoichiometric cells of 174 atoms, with no surface and no hydrogen of their own. A learned potential cooled each from a melt, at 30 K/ps from 1,900 to 700 K, at no pressure. Most compositions were cooled more slowly, but those like this one then tend to crystallise. 1 more of this film's cells was dropped for beginning to crystallise. r²SCAN relaxed the cells to zero pressure, though a cube keeps a shear stress of about 1 GPa, and aged them: it put a vacancy (neutral, and +2) or a proton at each O, or a hydride beside each metal atom, relaxed, undid that and relaxed again, and kept any form that was over 0.04 eV lower with no O–O or metal–metal bond. A wider search can still find lower ones. A sputtered or ALD film isn't made so, and its structure may differ.", "known_errors": "An initial-state shift can have the wrong sign beside a defect: in our first 450 or so defects, r²SCAN's hole added 0.4 to 1.0 eV at a hydroxyl, and took 0.3 to 1.0 eV from a metal with trapped electrons, 0.2 ± 0.1 from a hydride's metal and 0.1 ± 0.2 from an O beside a vacancy. Beside a charged defect that was alone, with no free carriers, the shifts would be roughly 0.2 eV higher for each positive charge and lower for each negative one, which can be 100% of them, and that isn't added. The few drawn atoms leave the zero of the shifts with a hole unsure by about 0.04 eV, or 8% of a shift of 0.5 eV. In five defects' cells, a cutoff of 600 eV or four k-points moved r²SCAN's shifts by at most 0.01 eV, or 2% of their mean size. Between gases, such shifts were within about 5% of those of PySCF with all electrons, though each metal had only two or three gases. No larger cell was tried, and no second code has repeated a film.", "lab_check": "Against hydroxyls' measured O 1s shifts in eight crystalline hydroxides and oxyhydroxides, r²SCAN's were 14% (0.16 eV) off on average, mostly too small, which passes our bar of 25%. LAK's and HSE06's were 12% off. In amorphous InGaZnO₄, ZnGa₂O₄ and ZnAl₂O₄, seven separations of O 1s from a metal's line, less the same in that metal's own oxide, were 92% (0.23 eV) off in r²SCAN, which misses that bar, though the sources themselves scatter by 0.1 to 0.3 eV. The shifts of metal–metal bonds in GaSe and InSe had the right sign and were 33% too small, but are too few for a test. No shift at a vacancy or a hydride was checked.", "series": "XPS shifts: perfect cells of amorphous In–Zn oxide (In:Zn = 5:1)", "cell": {"name": "cell 6", "atoms": "In60 Zn12 O102", "side_Å": 13.24, "film's_density_g/cm³": 6.63}, "atoms": [{"line": "In 3d of atom 34", "neighbours": "O at 2.05, 2.12, 2.15, 2.15, 2.25 and 2.28 Å; nearest metal Zn at 3.18 Å", "initial-state_shift_in_r²SCAN_eV": -0.36, "shift_with_the_hole_eV": {"r²SCAN": -0.34, "LAK": -0.34, "HSE06": -0.34}}, {"line": "In 3d of atom 55", "neighbours": "O at 2.10, 2.12, 2.16, 2.17, 2.18 and 2.37 Å; nearest metal Zn at 3.14 Å", "initial-state_shift_in_r²SCAN_eV": -0.37, "shift_with_the_hole_eV": {"r²SCAN": -0.39, "LAK": -0.38, "HSE06": -0.39}}, {"line": "Zn 2p of atom 69", "neighbours": "O at 1.90, 1.97, 2.00 and 2.11 Å; nearest metal In at 3.00 Å", "initial-state_shift_in_r²SCAN_eV": -0.08, "shift_with_the_hole_eV": {"r²SCAN": -0.11, "LAK": -0.09, "HSE06": -0.12}}, {"line": "Zn 2p of atom 70", "neighbours": "O at 1.91, 1.93, 1.96 and 2.15 Å; nearest metal Zn at 3.05 Å", "initial-state_shift_in_r²SCAN_eV": -0.2, "shift_with_the_hole_eV": {"r²SCAN": -0.17, "LAK": -0.19, "HSE06": -0.16}}, {"line": "O 1s of atom 89", "neighbours_(and_how_many_O_each_metal_has)": "Zn at 2.02 Å (4 O), In at 2.09 Å (6 O), In at 2.21 Å (6 O), In at 2.29 Å (6 O)", "initial-state_shift_in_r²SCAN_eV": -0.47, "shift_with_the_hole_eV": {"r²SCAN": -0.44, "LAK": -0.47, "HSE06": -0.47}}, {"line": "O 1s of atom 91", "neighbours_(and_how_many_O_each_metal_has)": "Zn at 2.09 Å (4 O), In at 2.11 Å (5 O), In at 2.16 Å (5 O), In at 2.21 Å (6 O)", "initial-state_shift_in_r²SCAN_eV": 0.56, "shift_with_the_hole_eV": {"r²SCAN": 0.57, "LAK": 0.58, "HSE06": 0.58}}, {"line": "O 1s of atom 95", "neighbours_(and_how_many_O_each_metal_has)": "Zn at 1.93 Å (4 O), In at 2.07 Å (6 O), In at 2.10 Å (5 O)", "initial-state_shift_in_r²SCAN_eV": -0.28, "shift_with_the_hole_eV": {"r²SCAN": -0.22, "LAK": -0.22, "HSE06": -0.24}}, {"line": "O 1s of atom 98", "neighbours_(and_how_many_O_each_metal_has)": "In at 2.14 Å (6 O), In at 2.14 Å (5 O), Zn at 2.15 Å (5 O), In at 2.25 Å (6 O)", "initial-state_shift_in_r²SCAN_eV": 0.06, "shift_with_the_hole_eV": {"r²SCAN": 0.01, "LAK": 0.0, "HSE06": 0.01}}, {"line": "O 1s of atom 108", "neighbours_(and_how_many_O_each_metal_has)": "In at 2.12 Å (5 O), In at 2.17 Å (5 O), In at 2.22 Å (6 O)", "initial-state_shift_in_r²SCAN_eV": 0.33, "shift_with_the_hole_eV": {"r²SCAN": 0.17, "LAK": 0.19, "HSE06": 0.18}}, {"line": "O 1s of atom 117", "neighbours_(and_how_many_O_each_metal_has)": "In at 2.14 Å (5 O), In at 2.14 Å (6 O), In at 2.23 Å (6 O), In at 2.30 Å (6 O)", "initial-state_shift_in_r²SCAN_eV": -0.07, "shift_with_the_hole_eV": {"r²SCAN": -0.08, "LAK": -0.09, "HSE06": -0.08}}, {"line": "O 1s of atom 135", "neighbours_(and_how_many_O_each_metal_has)": "In at 2.07 Å (5 O), In at 2.08 Å (5 O), In at 2.08 Å (6 O)", "initial-state_shift_in_r²SCAN_eV": -0.27, "shift_with_the_hole_eV": {"r²SCAN": -0.16, "LAK": -0.15, "HSE06": -0.15}}, {"line": "O 1s of atom 149", "neighbours_(and_how_many_O_each_metal_has)": "In at 2.14 Å (6 O), In at 2.15 Å (7 O), In at 2.19 Å (6 O), In at 2.26 Å (5 O)", "initial-state_shift_in_r²SCAN_eV": -0.03, "shift_with_the_hole_eV": {"r²SCAN": 0.0, "LAK": 0.0, "HSE06": -0.01}}], "initial-state_shifts_of_all_its_atoms_in_r²SCAN_eV": {"In": {"atoms": 60, "standard_deviation": 0.27, "least": -0.64, "most": 0.68, "mean_by_neighbours,_where_three_or_more_have_them": {"the 29 with 5 O": 0.08, "the 29 with 6 O": -0.1}}, "Zn": {"atoms": 12, "standard_deviation": 0.23, "least": -0.43, "most": 0.3, "mean_by_neighbours,_where_three_or_more_have_them": {"the 10 with 4 O": -0.02}}, "O": {"atoms": 102, "standard_deviation": 0.31, "least": -0.86, "most": 0.65, "mean_by_neighbours,_where_three_or_more_have_them": {"the 4 with In2Zn": -0.31, "the 6 with In2Zn2": -0.05, "the 23 with In3": -0.28, "the 23 with In3Zn": 0.2, "the 42 with In4": 0.07, "the 3 with InZn3": 0.15}}}, "mean_binding_energy_of_O_1s_less_a_metal_line's,_less_the_same_in_its_crystalline_oxide_eV": {"In 3d, against In₂O₃": {"r²SCAN": -0.2, "LAK": -0.2, "HSE06": -0.2}, "Zn 2p, against ZnO": {"r²SCAN": -0.55, "LAK": -0.52, "HSE06": -0.5}}, "mean_seconds_for_one_hole_on_16_vCPUs,_with_the_last_two_starting_from_r²SCAN's_orbitals": {"the start in PBEsol": 276, "r²SCAN": 396, "LAK": 586, "HSE06": 2742}, "run_times": ["r²SCAN ground state, with core levels and field gradients, in VASP (174 atoms): 717 s on 16 vCPUs (AMD EPYC).", "single points with a core hole in r²SCAN, then LAK, then HSE06, in VASP, 12 runs (174 atoms): 2,837 to 7,725 s each on 16 vCPUs (AMD EPYC, Intel Xeon).", "LAK ground state, with core levels and field gradients, in VASP (174 atoms): 874 s on 16 vCPUs (Intel Xeon).", "HSE06 ground state, with core levels and field gradients, in VASP (174 atoms): 2,512 s on 16 vCPUs (Intel Xeon)."]}